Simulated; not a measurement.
{"formula": "GaCrVO6", "space_group": "P4_2nm", "property": "electric field gradients and quadrupole couplings", "method": {"name": "r²SCAN+U (U = 1 eV on Cr and 1 eV on V)", "program": "dft", "known_error": "In our tests on 74 crystals, none a known magnet or with a U, 83 quadrupole couplings lay typically 10% from the measured ones, but small ones can be far off, and in four salts with nearly degenerate d orbitals Fe's Mössbauer splittings were mostly 1.6 to 3 times too large."}, "notes": ["The gradients are for atoms at rest. Vzz is the tensor's principal value of largest size. A coupling is the size of eQVzz/h, for the isotope's tabulated quadrupole moment Q (Stone, IAEA, INDC(NDS)-0833, 2021). A site's number counts its element's sites in the structure's order.", "The gradients are those of the magnetic state, whose order, uneven filling of the orbitals or slight distortion can give a site a gradient or an asymmetry that the structure's symmetry forbids. Where it makes a site's atoms differ, the largest is given. An NQR line leaves out the hyperfine field of that order, which would split it.", "The remaining notes are on the crystal's structure and ground state.", "r²SCAN+U can choose the wrong magnetic order, or give one to a crystal that really has none."], "caution": "Some of these results are doubtful; see the notes after them.", "structure": {"cell": {"a": 4.461, "c": 8.743}, "sites": [["Ga", "2a", 0, 0, 0], ["Cr", "2a", 0, 0, 0.3316], ["V", "2a", 0, 0, 0.6591], ["O", "4c", 0.1924, 0.1924, 0.5081], ["O", "4c", 0.2026, 0.2026, 0.8301], ["O", "4c", 0.2035, 0.2035, 0.1728]], "relaxed_in": "r²SCAN+U (U = 1 eV on Cr and 1 eV on V)", "starting_structure": "a calculated one from the Alexandria database"}, "values": {"sites": {"Ga": {"Vzz_1e21_V_per_m2": -1.05, "asymmetry": 0.8, "Vzz_axis": "along c", "isotope": "69Ga", "quadrupole_coupling_size_MHz": 4.34, "highest_NQR_line_MHz": 2.39}, "Cr": {"Vzz_1e21_V_per_m2": -6.47, "asymmetry": 0.84, "isotope": "53Cr", "quadrupole_coupling_size_MHz": 23.4, "highest_NQR_line_MHz": 13.0}, "V": {"Vzz_1e21_V_per_m2": 1.93, "asymmetry": 0.99, "isotope": "51V", "quadrupole_coupling_size_MHz": 2.43, "highest_NQR_line_MHz": 0.465}, "O1": {"Vzz_1e21_V_per_m2": -4.73, "asymmetry": 0.66, "isotope": "17O", "quadrupole_coupling_size_MHz": 2.93, "highest_NQR_line_MHz": 0.819}, "O2": {"Vzz_1e21_V_per_m2": 3.63, "asymmetry": 0.7, "isotope": "17O", "quadrupole_coupling_size_MHz": 2.25, "highest_NQR_line_MHz": 0.625}, "O3": {"Vzz_1e21_V_per_m2": -5.5, "asymmetry": 0.46, "isotope": "17O", "quadrupole_coupling_size_MHz": 3.41, "highest_NQR_line_MHz": 0.984}}}, "ground_state": {"method": "r²SCAN+U", "program": "dft", "energy_above_hull_meV_per_atom": 89, "magnetic_order": "ferromagnetic"}, "notes_on_the_results": {"notes": ["By Löwdin's projections, Ga's p orbital along the axis of Vzz holds 0.45 electrons, and the two across it 0.43 each on average. These counts move charge from anions to cations, so they compare only between sites with like neighbours, and to about 0.03 electron. In our tests an imbalance of under 0.2 electron followed the gradient poorly.", "Where the asymmetry is near 1, Vzz's sign and axis say little.", "The remaining notes are on the crystal's structure and ground state.", "The electrons with a U may settle in several states, and this is the lowest that a search found in this cell.", "In our tests on oxides of tetravalent or pentavalent Cr, so narrow a gap in r²SCAN with a U was typically a quarter of HSE06's. So it may be several times too narrow, though the only one that we could set against measurement was too wide."]}, "run_times": {"this_property": ["r²SCAN+U single point with electric field gradients (18 atoms, 288 k-points, spin-polarised): 24 s on 16 vCPUs (AMD EPYC).", "r²SCAN+U single point (18 atoms, 288 k-points, spin-polarised): 25 s on 16 vCPUs (AMD EPYC).", "Together these used 13 vCPU-minutes."]}}